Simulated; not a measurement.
{"series": "exchange with a surface group, as the face changes (reaction: NH₃(g) + H* → NH₂* + H₂(g); crystal: AlN; cover of the other sites: none; other atom's group: H; at a surface Al atom)", "what_changes": "the face", "about": "These values are gathered from the members' own records, and the series may have further members that aren't given here. A pair of members is compared in the methods that have both. The methods disagree on it if two put it in opposite orders, each by more than any stated margin, and it's otherwise too close to tell if one is within that margin. Signs are counted likewise. A percentage is null where the mean size is within the margin. Agreement between methods doesn't show that they're right.", "quantities": [{"quantity": "the adsorption energy, in eV", "methods_and_checks": ["Plane-wave PAW DFT on slabs in the DFT code, with no zero-point terms. A learned potential proposed the structures, r²SCAN+rVV10 converged them, and any other method is a single point on those. This sort of step hasn't been checked against measurements. Where 17 of our saddles' energies from the gas were set against experiments, mostly for small molecules on silicon and metals, r²SCAN+rVV10 was off by 0.38 eV on average (70% of their mean size), and too low in 16. On the same structures the error was 0.30 eV (55%) in rev-vdW-DF2, 0.28 eV (51%) in RPBE. RPBE has no dispersion term, so can put a state that dispersion binds, as it does a large adsorbed molecule, far too high. The methods' agreement is therefore also counted without it."], "members": [{"member": "(10-10)", "note": "Its own record lists a doubt. Its path starts with one bond already parted, for which no saddle was located.", "r²SCAN+rVV10": -2.1, "HSE06-D3(BJ)": -2.12, "rev-vdW-DF2": -1.96, "RPBE": -1.49, "ωB97M-V": -2.05}, {"member": "(11-20)", "note": "Its own record lists a doubt.", "r²SCAN+rVV10": -2.17, "HSE06-D3(BJ)": -2.19, "rev-vdW-DF2": -2.01, "RPBE": -1.51, "ωB97M-V": -2.12}], "agreement": {"margin": 0.03, "all methods but RPBE": {"on_each_member's_sign": {"agree": 2, "disagree": 0}, "on_each_pair's_order": {"agree": 1, "disagree": 0}}, "all methods": {"on_each_member's_sign": {"agree": 2, "disagree": 0}, "on_each_pair's_order": {"agree": 0, "disagree": 0, "too_close_to_tell": 1}}, "HSE06-D3(BJ) against r²SCAN+rVV10": {"on_each_member's_sign": {"agree": 2, "disagree": 0}, "on_each_pair's_order": {"agree": 1, "disagree": 0}, "mean_difference": -0.02, "mean_absolute_difference_as_percent_of_the_mean_size": 0.9, "mean_absolute_difference_in_changes_between_members_as_percent_of_their_mean_size": 0.0}, "rev-vdW-DF2 against r²SCAN+rVV10": {"on_each_member's_sign": {"agree": 2, "disagree": 0}, "on_each_pair's_order": {"agree": 1, "disagree": 0}, "mean_difference": 0.15, "mean_absolute_difference_as_percent_of_the_mean_size": 7.0, "mean_absolute_difference_in_changes_between_members_as_percent_of_their_mean_size": 28.6}, "ωB97M-V against r²SCAN+rVV10": {"on_each_member's_sign": {"agree": 2, "disagree": 0}, "on_each_pair's_order": {"agree": 1, "disagree": 0}, "mean_difference": 0.05, "mean_absolute_difference_as_percent_of_the_mean_size": 2.3, "mean_absolute_difference_in_changes_between_members_as_percent_of_their_mean_size": 0.0}, "RPBE against r²SCAN+rVV10": {"on_each_member's_sign": {"agree": 2, "disagree": 0}, "on_each_pair's_order": {"agree": 0, "disagree": 0, "too_close_to_tell": 1}, "mean_difference": 0.635, "mean_absolute_difference_as_percent_of_the_mean_size": 29.7, "mean_absolute_difference_in_changes_between_members_as_percent_of_their_mean_size": 71.4}}}, {"quantity": "the reaction energy, in eV", "methods_and_checks": ["Plane-wave PAW DFT on slabs in the DFT code, with no zero-point terms. A learned potential proposed the structures, r²SCAN+rVV10 converged them, and any other method is a single point on those. This sort of step hasn't been checked against measurements. Where 17 of our saddles' energies from the gas were set against experiments, mostly for small molecules on silicon and metals, r²SCAN+rVV10 was off by 0.38 eV on average (70% of their mean size), and too low in 16. On the same structures the error was 0.30 eV (55%) in rev-vdW-DF2, 0.28 eV (51%) in RPBE. RPBE has no dispersion term, so can put a state that dispersion binds, as it does a large adsorbed molecule, far too high. The methods' agreement is therefore also counted without it."], "members": [{"member": "(10-10)", "note": "Its own record lists a doubt.", "r²SCAN+rVV10": -1.04, "HSE06-D3(BJ)": -0.93, "rev-vdW-DF2": -1.02, "RPBE": -0.76, "ωB97M-V": -0.98}, {"member": "(11-20)", "note": "Its own record lists a doubt.", "r²SCAN+rVV10": -0.79, "HSE06-D3(BJ)": -0.7, "rev-vdW-DF2": -0.78, "RPBE": -0.46, "ωB97M-V": -0.72}], "agreement": {"margin": 0.03, "all methods but RPBE": {"on_each_member's_sign": {"agree": 2, "disagree": 0}, "on_each_pair's_order": {"agree": 1, "disagree": 0}}, "all methods": {"on_each_member's_sign": {"agree": 2, "disagree": 0}, "on_each_pair's_order": {"agree": 1, "disagree": 0}}, "HSE06-D3(BJ) against r²SCAN+rVV10": {"on_each_member's_sign": {"agree": 2, "disagree": 0}, "on_each_pair's_order": {"agree": 1, "disagree": 0}, "mean_difference": 0.1, "mean_absolute_difference_as_percent_of_the_mean_size": 10.9, "mean_absolute_difference_in_changes_between_members_as_percent_of_their_mean_size": 8.0}, "rev-vdW-DF2 against r²SCAN+rVV10": {"on_each_member's_sign": {"agree": 2, "disagree": 0}, "on_each_pair's_order": {"agree": 1, "disagree": 0}, "mean_difference": 0.015, "mean_absolute_difference_as_percent_of_the_mean_size": 1.6, "mean_absolute_difference_in_changes_between_members_as_percent_of_their_mean_size": 4.0}, "ωB97M-V against r²SCAN+rVV10": {"on_each_member's_sign": {"agree": 2, "disagree": 0}, "on_each_pair's_order": {"agree": 1, "disagree": 0}, "mean_difference": 0.065, "mean_absolute_difference_as_percent_of_the_mean_size": 7.1, "mean_absolute_difference_in_changes_between_members_as_percent_of_their_mean_size": 4.0}, "RPBE against r²SCAN+rVV10": {"on_each_member's_sign": {"agree": 2, "disagree": 0}, "on_each_pair's_order": {"agree": 1, "disagree": 0}, "mean_difference": 0.305, "mean_absolute_difference_as_percent_of_the_mean_size": 33.3, "mean_absolute_difference_in_changes_between_members_as_percent_of_their_mean_size": 20.0}}}]}